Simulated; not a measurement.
{"formula": "Ca2InNbO6", "space_group": "P2_1/c", "property": "relaxed structure and ground state", "method": {"name": "BLYP", "program": "dft", "in_general": "The crystal is relaxed with density functional theory in a plane-wave PAW code, using BLYP, a GGA functional, with spin. DFT starts from a learned potential's guess (PET-MAD or PET-OMat) where that lies near the starting structure, and from the starting structure too where the guess goes far. A few collinear magnetic orders are tried wherever a moment survives, and the relaxation keeps the starting symmetry unless such an order lowers it. All this is at 0 K, for perfectly ordered crystals, without zero-point energy, spin–orbit coupling, a Hubbard U or long-range dispersion forces."}, "values": {"volume_Å3_per_atom": 13.17, "density_g_per_cm3": 4.84, "formation_energy_eV_per_atom": -2.734, "band_gap_eV": 3.21, "least_direct_gap_eV": 3.36, "magnetic_order": "none"}, "structure": {"cell": {"a": 5.609, "b": 5.817, "c": 9.845, "beta": 124.88}, "sites": [["Ca", "4e", 0.2603, -0.0534, 0.7464], ["In", "2a", 0, 0, 0], ["Nb", "2d", 0.5, 0, 0.5], ["O", "4e", 0.1545, -0.0435, 0.2627], ["O", "4e", 0.2606, 0.1885, 0.5518], ["O", "4e", 0.3779, 0.7137, 0.5622]], "relaxed_in": "BLYP", "starting_structure": "a measured one from the Crystallography Open Database", "before_relaxation": {"space_group": "P2_1/c", "cell": {"a": 5.528, "b": 5.711, "c": 9.666, "beta": 124.89}, "sites": [["Ca", "4e", 0.25, 0, 0.75], ["In", "2a", 0, 0, 0], ["Nb", "2d", 0.5, 0, 0.5], ["O", "4e", 0.1573, 0, 0.2613], ["O", "4e", 0.2613, 0.1867, 0.552], ["O", "4e", 0.3653, 0.7093, 0.552]]}}, "measured": ["The calculation began from the structure of COD 1533610 (Journal of Solid State Chemistry 177 979 2004)."], "notes_on_the_results": {"notes": ["Relaxed Ca₂InNbO₆: space group P2_1/c, 20 atoms in the primitive cell, 13.17 Å³ per atom, 4.84 g/cm³", "Neighbours: Ca has 8 O at 2.35 to 2.94 Å [1 more O at 3.38 Å]. In has 6 O (2 at 2.20 and 4 at 2.22 Å) [InO₆ octahedron, angles 87 to 93°]. Nb has 6 O (2 at 2.01 and 4 at 2.02 Å) [NbO₆ octahedron]. O1 has 1 Nb at 2.02 Å, 1 In at 2.22 Å and 2 Ca at 2.35 and 2.45 Å. O2 has 1 Nb at 2.01 Å, 1 In at 2.20 Å and 3 Ca (1 at 2.38, 1 at 2.70 and 1 at 2.82 Å). O3 has 1 Nb at 2.02 Å, 1 In at 2.22 Å and 3 Ca (1 at 2.39, 1 at 2.63 and 1 at 2.94 Å). The shortest Ca–In distance is 3.27 Å, Ca–Nb 3.31 Å and Ca–Ca 3.93 Å.", "DFT ends in this structure both from the starting structure and from a learned potential's guess.", "Formation energy: −2.734 eV per atom, from fcc Ca (space group Fm-3m), tetragonal In (space group I4/mmm), bcc Nb (space group Im-3m) and O₂ molecules.", "Magnetism: no moments survive from a start with parallel spins.", "Band gap (BLYP): 3.21 eV, indirect, from a point near k = (0.23, 0.3, −0.11) to Γ. The least direct gap is 3.36 eV, at Γ. Here k is in the reciprocal axes of the conventional cell."]}, "run_times": {"this_calculation": ["The learned potential PET-MAD, first guess at the structure, which DFT may not use (20 atoms): 15 s on 4 vCPUs (AMD EPYC).", "BLYP single point, 3 runs (20 atoms): from 20 s (150 k-points) to 41 s (36 k-points, spin-polarised) on 4 vCPUs (Intel Xeon), summing to 97 s.", "BLYP relaxation, 2 runs (20 atoms): 45 s (24 k-points, 7 steps) and 1.8 min (36 k-points, 8 steps) on 4 vCPUs (Intel Xeon).", "BLYP single point with band energies (20 atoms, 36 k-points, bands at 97 k-points): 9 s on 16 vCPUs (AMD EPYC).", "BLYP single point with band energies, 2 runs (20 atoms, 36 k-points): 7 s (bands at 10 k-points) and 26 s (bands at 50 k-points) on 4 vCPUs.", "Together these used 22 vCPU-minutes."]}}